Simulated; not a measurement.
{"formula": "BiCrSe2", "space_group": "P2_1/m", "property": "relaxed structure and formation energy", "method": {"name": "r²SCAN+rVV10", "program": "our DFT code"}, "notes": ["A learned potential took the relaxation's first steps, and DFT finished it. No distortion of lower symmetry was looked for, except any that an order of spins or orbitals brings, so the crystal may be unstable against one.", "The values with spin–orbit coupling rest on a further run, with no atom moved and the spins started along c. All the others leave it out. In our tests on six compounds, our DFT code and VASP differed by 0.01 eV per atom on average in the coupling's effect on the formation energy.", "The hull is built from a list of measured and predicted phases of these elements, in the same method. Most of those were relaxed by a learned potential and then loosely by DFT, which in a few left the potential's cell as it was.", "In our tests the cohesive energies of 22 transition metals missed by 0.4 eV per atom on average, and a compound carries its elements' errors in proportion.", "Without spin–orbit coupling, which lowers free atoms of Tl, Pb, Bi and Po, the cohesive energy is too high.", "The states at the Fermi level are averaged over about 0.1 eV.", "A label such as Se1 counts that element's sites, in the structure's order.", "Without a U, r²SCAN+rVV10 can turn an insulating sulfide or selenide with moments into a metal, as r²SCAN did GaV₄S₈ in our tests, though most such metals had no gap in HSE06 either.", "r²SCAN+rVV10 can give a metal moments that are too large, or that the real one lacks, and can choose the wrong order."], "caution": "Some of these results are doubtful; see the notes after them.", "structure": {"cell": {"a": 6.226, "b": 3.633, "c": 8.827, "beta": 103.57}, "sites": [["Bi", "2e", 0.2477, 0.25, 0.0028], ["Cr", "2e", 0.7536, 0.25, 0.4983], ["Se", "2e", 0.1396, 0.25, 0.6652], ["Se", "2e", 0.3616, 0.25, 0.3417]], "relaxed_in": "r²SCAN+rVV10", "before_relaxation": {"source": "a calculated one from the Alexandria database", "space_group": "P3m1", "cell": {"a": 3.646, "c": 8.442}, "sites": [["Bi", "1a", 0, 0, 0], ["Cr", "1b", "1/3", "2/3", 0.4946], ["Se", "1a", 0, 0, 0.3307], ["Se", "1c", "2/3", "1/3", 0.6595]]}}, "values": {"formation_energy_eV_per_atom": -0.597, "energy_above_hull_meV_per_atom": 17, "cohesive_energy_eV_per_atom": 3.52, "band_gap_eV": 0.0, "states_at_fermi_level_per_eV_per_atom": 0.15, "unenhanced_sommerfeld_coefficient_mJ_per_K2_per_mol_of_atoms": 0.34, "density_g_per_cm3": 7.17, "volume_Å3_per_atom": 24.26, "magnetic_order": "antiferromagnetic", "kind_of_order_is_decided_in_this_method": false, "net_moment_μB_per_formula_unit": 0.0, "formation_energy_with_spin_orbit_eV_per_atom": -0.587, "band_gap_with_spin_orbit_eV": 0.0, "states_at_fermi_level_with_spin_orbit_per_eV_per_atom": 0.19, "dimensions_of_bonding": 3, "is_polar": false, "nearest_neighbours_Å": {"Cr–Se": 2.51, "Bi–Se": 2.9}, "neighbours": {"Bi": "2 Se at 2.90 and 2.91 Å (179° apart)", "Cr": "6 Se at 2.51 Å [CrSe₆ octahedron, angles 87 to 93°]", "Se1": "3 Cr at 2.51 Å and 1 Bi at 2.90 Å", "Se2": "3 Cr at 2.51 Å and 1 Bi at 2.91 Å"}, "shortest_distances_of_other_pairs_Å": {"Cr–Cr": 3.56, "Bi–Bi": 3.57}, "lowest_mixture_of_other_formulas": [{"formula": "Cr2Se3", "space_group": "R-3", "share_of_atoms": 0.417, "formation_energy_eV_per_atom": -0.834, "structure_is_from": "the Materials Project"}, {"formula": "BiCrSe3", "space_group": "Pnma", "share_of_atoms": 0.417, "formation_energy_eV_per_atom": -0.639, "structure_is_by_analogy": true}, {"formula": "Bi", "share_of_atoms": 0.167}], "energy_above_that_mixture_meV_per_atom": 17}, "notes_on_the_results": {"notes": ["The crystal's relaxation began in space group P3m1 with 4 atoms in the primitive cell, and didn't keep that symmetry.", "Through its 6 Se, Cr shares edges with 6 Cr. That count leaves out Bi.", "The formation energy is relative to rhombohedral Bi, antiferromagnetic bcc Cr and trigonal Se.", "Another structure of this formula, one from Alexandria in space group R-3m, lies 2 meV per atom below the crystal, which counts as a tie, and has nearly the same volume.", "The magnetic order is undecided, since the lowest states are too close to rank with confidence.", "The pattern of the opposed spins is in doubt, since the order that was lowest in rougher runs seems to lack a change of structure by which the ground state gained."], "on_the_method": {"known_error": "On compounds with a large volume per atom in our tests, it missed measured formation enthalpies by 0.06 eV per atom and volumes by 1.7% on average. Its competing phases and elements may have used any of our builds. Put on one zero, their energies agreed within 0.13 meV per atom in nine of ten, but about one magnetic run in fifty ended in another state."}}, "run_times": {"relaxation_and_ground_state": ["The learned potential PET-OMat, first guess at the structure, which DFT may not use (4 atoms): 10 s on 4 vCPUs (AMD EPYC).", "Our DFT code, r²SCAN+rVV10 single point, 7 runs: from 10 s (4 atoms, 144 k-points, spin-polarised) to 16 s (4 atoms, 605 k-points, spin-polarised, light settings) on 4 vCPUs (AMD EPYC), summing to 94 s.", "Our DFT code, r²SCAN+rVV10 single point, 10 runs (spin-polarised, light settings): from 7 s (8 atoms, 288 k-points) to 26 s (16 atoms, 144 k-points) on 16 vCPUs (AMD EPYC), summing to 2.6 min.", "Our DFT code, r²SCAN+rVV10 relaxation, 13 runs (spin-polarised): from 12 s (4 atoms, 500 k-points, 7 steps) to 4.4 min (16 atoms, 864 k-points, 9 steps) on 16 vCPUs (AMD EPYC), summing to 15 min.", "Our DFT code, r²SCAN+rVV10 single point with band energies (16 atoms, 864 k-points, bands at 191 k-points, spin-polarised): 2.1 min on 16 vCPUs (AMD EPYC).", "Our DFT code, r²SCAN+rVV10 single point with density of states (16 atoms, 48 k-points, 384-point k-mesh for the density of states, spin-polarised): 34 s on 16 vCPUs (AMD EPYC).", "Our DFT code, r²SCAN+rVV10+SOC single point with density of states (16 atoms, 48 k-points, 384-point k-mesh for the density of states): 2.1 min on 16 vCPUs (AMD EPYC).", "Together these used 6.1 vCPU-hours."]}}